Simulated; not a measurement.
{"formula": "C18H26CuN4O4S2", "space_group": "P-1", "property": "refractive index and optical absorption", "method": {"name": "r²SCAN+rVV10 by independent particles, moved to HSE06's gap, without excitons, local fields, phonons or spin–orbit coupling", "program": "dft", "known_error": "We have no test on magnets, and in our tests on 54 other crystals with direct gaps over 1.2 eV, it missed the refractive index measured below the gap by 3% on average."}, "notes": ["In a magnet one shift for all transitions is crude, and those within an ion's own shell, which colour many such crystals, are missing. Local fields, which are strong in a molecule or a molecular ion, would lower the index most along its bonds, and can halve the birefringence, though they hardly changed a carbonate's.", "The onsets share the error of HSE06's gap. In our tests on nine magnetic oxides of copper, HSE06's gap was always wider than the measured one, by 1.4 eV on average.", "Coordinates of k are in the reciprocal axes of the conventional cell.", "The remaining notes are on the crystal's structure and ground state.", "Without a U, the gap in r²SCAN+rVV10 of a compound with moments on an open d shell can be several times too narrow.", "r²SCAN+rVV10 can choose the wrong magnetic order, or give one to a crystal that really has none."], "caution": "The crystal's structure or ground state is in some doubt; see the notes after the results.", "values": {"refractive_index_at_long_wavelengths": 1.7, "electronic_permittivity": 2.9, "refractive_index_at_589_nm": 1.73, "refractive_index_at_589_nm_by_polarisation": {"at 27° from b": 1.61, "at 35° from a": 1.76, "at 36° from c": 1.81}, "birefringence_at_long_wavelengths": 0.182, "birefringence_at_589_nm": 0.201, "abbe_number": 37, "onset_of_direct_absorption_at_1_per_μm_eV": 4.64, "onset_above_band_gap_eV": 0.81, "onset_of_direct_absorption_at_10_per_μm_eV": 5.14, "direct_absorption_at_589_nm_per_μm": 0, "efficiency_of_an_ideal_solar_cell_0.5_μm_thick_by_direct_absorption_percent": 0.0}, "structure": {"cell": {"a": 5.476, "b": 7.681, "c": 12.61, "alpha": 75.69, "beta": 86.37, "gamma": 70.91}, "sites": [["N", "2i", 0.1051, 0.7937, 0.921], ["N", "2i", 0.2547, 0.0944, 0.8984], ["H", "2i", 0.0339, 0.269, 0.0749], ["H", "2i", -0.0179, 0.982, 0.7706], ["H", "2i", 0.0653, 0.2001, 0.5988], ["H", "2i", 0.1662, 0.4979, 0.1614], ["H", "2i", 0.3676, 0.1687, 0.5344], ["H", "2i", 0.2663, 0.6904, 0.9583], ["H", "2i", 0.2401, 0.7742, 0.7605], ["H", "2i", 0.1871, 0.0196, 0.5273], ["H", "2i", 0.3827, 0.2637, 0.3283], ["H", "2i", 0.3337, 0.6256, 0.5036], ["H", "2i", 0.3791, 0.0668, 0.7373], ["H", "2i", 0.4449, 0.6042, 0.3269], ["H", "2i", 0.4566, 0.125, 0.1551], ["Cu", "1a", 0, 0, 0], ["C", "2i", 0.0395, 0.303, 0.4242], ["C", "2i", 0.056, 0.4687, 0.2343], ["C", "2i", 0.1717, 0.1658, 0.5265], ["C", "2i", 0.1768, 0.3381, 0.3283], ["C", "2i", 0.1628, 0.8798, 0.8088], ["C", "2i", 0.2088, 0.4358, 0.7653], ["C", "2i", 0.2246, 0.5997, 0.5773], ["C", "2i", 0.3542, 0.98, 0.8178], ["C", "2i", 0.3491, 0.4699, 0.6712], ["O", "2i", 0.2914, 0.3523, 0.9758], ["O", "2i", 0.361, 0.789, 0.1419], ["S", "2i", 0.3652, 0.2627, 0.8842]], "relaxed_in": "r²SCAN+rVV10", "starting_structure": "a measured one from the Crystallography Open Database"}, "ground_state": {"method": "r²SCAN+rVV10", "program": "dft", "energy_above_hull_meV_per_atom": 198, "magnetic_order": "ferromagnetic", "kind_of_order_is_decided_in_this_method": false}, "notes_on_the_results": {"notes": ["Every transition is moved up by 1.85 eV, which makes the least direct gap 3.92 eV, as in HSE06. The band gap in HSE06 is 3.83 eV, and without a phonon or the flip of a spin nothing is absorbed between the two.", "The transition across r²SCAN+rVV10's least direct gap, at a point near k = (0.42, 0.7, 0.25), is forbidden or nearly so: its Kane energy 2|p|²/m is under 0.01 eV. The first transition at that point whose mean Kane energy is 1 eV or more lies 2.17 eV higher.", "Direct absorption that is under 1 per μm, but can still matter in a thick piece, begins at the least direct gap of 3.92 eV.", "Some polarisation reaches 1 per μm at 4.23 eV, and each has done so by 4.96 eV. But they don't all reach it at once until 5.12 eV.", "Up to 11 eV, the mean ε₂, smoothed by 0.1 eV, has peaks of 1.4 at 5.8 eV and 4.7 at 6.9 eV.", "The remaining notes are on the crystal's structure and ground state.", "Its volume ends 8% smaller than in the measured structure from which it began. The calculation leaves out thermal and zero-point expansion.", "The magnetic order is undecided, since the lowest states are too close to rank with confidence."]}, "run_times": {"this_property": ["HSE06 single point with band energies (55 atoms, 18 k-points, bands at 7 k-points, spin-polarised): 56 s on 16 vCPUs (AMD EPYC).", "r²SCAN+rVV10 single point with independent-particle optics (55 atoms, 96 k-points, 211 bands, k·p interpolation between the k-points, spin-polarised): 2.1 min on 16 vCPUs (AMD EPYC).", "r²SCAN+rVV10 single point with independent-particle optics (55 atoms, 96 k-points, 1 k-point for the optics, 70 empty bands, spin-polarised): 2.1 min on 16 vCPUs (Intel Xeon).", "Together these used 82 vCPU-minutes."]}}